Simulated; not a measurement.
{"series": "A free film of a compound in the phase tetragonal (P4₂/nmc) with (001) faces, 6 layers of cations thick, in a 1×2 cell, at its crystal's own lattice, bare", "what_changes": "the compound", "about": "These values are gathered from the members' own records, and the series may have further members that aren't given here. A pair of members is compared in the methods that have both. The methods disagree on it if two put it in opposite orders, each by more than any stated margin, and it's otherwise too close to tell if one is within that margin. Signs are counted likewise. A percentage is null where the mean size is within the margin. Agreement between methods doesn't show that they're right.", "quantities": [{"quantity": "the mean surface energy of its two faces, in J/m²", "methods_and_checks": ["Single points, in VASP unless another code is named, on r²SCAN+rVV10 structures that the learned potential PET-MAD searched, at 0 K with static nuclei. One-shot HSE06 is HSE06's energy and levels on r²SCAN+rVV10's orbitals, without self-consistency. r²SCAN+rVV10's bare surface energies, as means over Wulff shapes, against 17 measured on oxides, nearly all by calorimetry on powders: 28% off on average (our mark is 25%), and 7 are too large in size; the changes between them are 79% off (mark 50%), and 37 of 49 go the right way. This missed our marks. The measurements disagree too: monoclinic ZrO2 has 3.45 J/m² by its heat of solution (Radha et al., 2009), and 1.93 by that of adsorbing water (Drazin and Castro, 2015). r²SCAN+rVV10's shifts of the outer atoms, against 18 from diffraction on TiO2, Al2O3, MgO and ZnO: 64% off on average (our mark is 40%), and 12 are too large in size; 16 of 18 have the right sign. This missed our marks. A search with twice the effort, from another seed, found a lower form, by over 0.02 J/m², in 0 of 40 bare films that keep their phase. The largest gain was 0.00 J/m², or 0% of their mean surface energy. The records give the forms so found, but a film with no such start may have missed as much."], "members": [{"member": "HfO2", "note": "A film that we count as having left this phase is 0.10 J/m² lower in r²SCAN+rVV10. Any faces with which it leaves its phase are passed over, so its faces needn't be those that it has at other thicknesses. It isn't the lowest form, as in the face's smallest cell a film that we count as having left this phase lies 0.19 J/m² lower in r²SCAN+rVV10.", "r²SCAN+rVV10": 1.774, "r²SCAN": 1.486, "PBEsol": 1.445, "LDA": 1.751, "one-shot HSE06": 1.337, "HSE06": 1.333}, {"member": "ZrO2", "note": "It isn't the lowest form, as in the face's smallest cell a film that we count as having left this phase lies 0.03 J/m² lower in r²SCAN+rVV10.", "r²SCAN+rVV10": 1.648, "r²SCAN": 1.383, "PBEsol": 1.354, "LDA": 1.666, "one-shot HSE06": 1.269, "HSE06": 1.273}, {"member": "Hf0.5Zr0.5O2", "note": "A film that we count as having left this phase is 0.06 J/m² lower in r²SCAN+rVV10. It isn't the lowest form, as in the face's smallest cell a film that we count as having left this phase lies 0.13 J/m² lower in r²SCAN+rVV10.", "r²SCAN+rVV10": 1.702, "r²SCAN": 1.426, "PBEsol": 1.395, "LDA": 1.704, "one-shot HSE06": 1.297, "HSE06": 1.298}], "agreement": {"margin": 0.02, "all methods": {"on_each_member's_sign": {"agree": 3, "disagree": 0}, "on_each_pair's_order": {"agree": 3, "disagree": 0}}, "r²SCAN against r²SCAN+rVV10": {"on_each_member's_sign": {"agree": 3, "disagree": 0}, "on_each_pair's_order": {"agree": 3, "disagree": 0}, "mean_difference": -0.276, "mean_absolute_difference_as_percent_of_the_mean_size": 16.2, "mean_absolute_difference_in_changes_between_members_as_percent_of_their_mean_size": 18.3}, "PBEsol against r²SCAN+rVV10": {"on_each_member's_sign": {"agree": 3, "disagree": 0}, "on_each_pair's_order": {"agree": 3, "disagree": 0}, "mean_difference": -0.31, "mean_absolute_difference_as_percent_of_the_mean_size": 18.1, "mean_absolute_difference_in_changes_between_members_as_percent_of_their_mean_size": 27.8}, "LDA against r²SCAN+rVV10": {"on_each_member's_sign": {"agree": 3, "disagree": 0}, "on_each_pair's_order": {"agree": 3, "disagree": 0}, "mean_difference": -0.001, "mean_absolute_difference_as_percent_of_the_mean_size": 0.8, "mean_absolute_difference_in_changes_between_members_as_percent_of_their_mean_size": 32.5}, "one-shot HSE06 against r²SCAN+rVV10": {"on_each_member's_sign": {"agree": 3, "disagree": 0}, "on_each_pair's_order": {"agree": 3, "disagree": 0}, "mean_difference": -0.407, "mean_absolute_difference_as_percent_of_the_mean_size": 23.8, "mean_absolute_difference_in_changes_between_members_as_percent_of_their_mean_size": 46.0}, "HSE06 against r²SCAN+rVV10": {"on_each_member's_sign": {"agree": 3, "disagree": 0}, "on_each_pair's_order": {"agree": 3, "disagree": 0}, "mean_difference": -0.407, "mean_absolute_difference_as_percent_of_the_mean_size": 23.8, "mean_absolute_difference_in_changes_between_members_as_percent_of_their_mean_size": 52.4}}}, {"quantity": "the film's energy over the compound's usual crystal, in meV per cation", "methods_and_checks": ["Single points, in VASP unless another code is named, on r²SCAN+rVV10 structures that the learned potential PET-MAD searched, at 0 K with static nuclei. One-shot HSE06 is HSE06's energy and levels on r²SCAN+rVV10's orbitals, without self-consistency. r²SCAN+rVV10's bare surface energies, as means over Wulff shapes, against 17 measured on oxides, nearly all by calorimetry on powders: 28% off on average (our mark is 25%), and 7 are too large in size; the changes between them are 79% off (mark 50%), and 37 of 49 go the right way. This missed our marks. The measurements disagree too: monoclinic ZrO2 has 3.45 J/m² by its heat of solution (Radha et al., 2009), and 1.93 by that of adsorbing water (Drazin and Castro, 2015). r²SCAN+rVV10's shifts of the outer atoms, against 18 from diffraction on TiO2, Al2O3, MgO and ZnO: 64% off on average (our mark is 40%), and 12 are too large in size; 16 of 18 have the right sign. This missed our marks. A search with twice the effort, from another seed, found a lower form, by over 0.02 J/m², in 0 of 40 bare films that keep their phase. The largest gain was 0.00 J/m², or 0% of their mean surface energy. The records give the forms so found, but a film with no such start may have missed as much."], "members": [{"member": "HfO2", "note": "A film that we count as having left this phase is 0.10 J/m² lower in r²SCAN+rVV10. Any faces with which it leaves its phase are passed over, so its faces needn't be those that it has at other thicknesses. It isn't the lowest form, as in the face's smallest cell a film that we count as having left this phase lies 0.19 J/m² lower in r²SCAN+rVV10.", "r²SCAN+rVV10": 596.8, "r²SCAN": 540.5, "PBEsol": 516.9, "LDA": 577.5, "one-shot HSE06": 509.1, "HSE06": 507.4}, {"member": "ZrO2", "note": "It isn't the lowest form, as in the face's smallest cell a film that we count as having left this phase lies 0.03 J/m² lower in r²SCAN+rVV10.", "r²SCAN+rVV10": 503.9, "r²SCAN": 451.6, "PBEsol": 442.7, "LDA": 502.8, "one-shot HSE06": 437.7, "HSE06": 437.5}, {"member": "Hf0.5Zr0.5O2", "note": "A film that we count as having left this phase is 0.06 J/m² lower in r²SCAN+rVV10. It isn't the lowest form, as in the face's smallest cell a film that we count as having left this phase lies 0.13 J/m² lower in r²SCAN+rVV10.", "r²SCAN+rVV10": 548.4, "r²SCAN": 494.0, "PBEsol": 478.5, "LDA": 538.8, "one-shot HSE06": 471.5, "HSE06": 470.5}], "agreement": {"margin": 3.0, "all methods": {"on_each_member's_sign": {"agree": 3, "disagree": 0}, "on_each_pair's_order": {"agree": 3, "disagree": 0}}, "r²SCAN against r²SCAN+rVV10": {"on_each_member's_sign": {"agree": 3, "disagree": 0}, "on_each_pair's_order": {"agree": 3, "disagree": 0}, "mean_difference": -54.3, "mean_absolute_difference_as_percent_of_the_mean_size": 9.9, "mean_absolute_difference_in_changes_between_members_as_percent_of_their_mean_size": 4.3}, "PBEsol against r²SCAN+rVV10": {"on_each_member's_sign": {"agree": 3, "disagree": 0}, "on_each_pair's_order": {"agree": 3, "disagree": 0}, "mean_difference": -70.3, "mean_absolute_difference_as_percent_of_the_mean_size": 12.8, "mean_absolute_difference_in_changes_between_members_as_percent_of_their_mean_size": 20.1}, "LDA against r²SCAN+rVV10": {"on_each_member's_sign": {"agree": 3, "disagree": 0}, "on_each_pair's_order": {"agree": 3, "disagree": 0}, "mean_difference": -10.0, "mean_absolute_difference_as_percent_of_the_mean_size": 1.8, "mean_absolute_difference_in_changes_between_members_as_percent_of_their_mean_size": 19.6}, "one-shot HSE06 against r²SCAN+rVV10": {"on_each_member's_sign": {"agree": 3, "disagree": 0}, "on_each_pair's_order": {"agree": 3, "disagree": 0}, "mean_difference": -76.9, "mean_absolute_difference_as_percent_of_the_mean_size": 14.0, "mean_absolute_difference_in_changes_between_members_as_percent_of_their_mean_size": 23.1}, "HSE06 against r²SCAN+rVV10": {"on_each_member's_sign": {"agree": 3, "disagree": 0}, "on_each_pair's_order": {"agree": 3, "disagree": 0}, "mean_difference": -77.9, "mean_absolute_difference_as_percent_of_the_mean_size": 14.2, "mean_absolute_difference_in_changes_between_members_as_percent_of_their_mean_size": 24.8}}}, {"quantity": "the film's gap, in eV", "methods_and_checks": ["Single points, in VASP unless another code is named, on r²SCAN+rVV10 structures that the learned potential PET-MAD searched, at 0 K with static nuclei. One-shot HSE06 is HSE06's energy and levels on r²SCAN+rVV10's orbitals, without self-consistency. The crystals' ionisation energies in HSE06, one-shot or self-consistent, against 9 from photoemission on oxides and GaN: 7% off on average (our mark is 10%), and 3 are too large in size; the changes between them are 71% off (mark 50%), and 24 of 27 go the right way. This missed our marks. A search with twice the effort, from another seed, found a lower form, by over 0.02 J/m², in 0 of 40 bare films that keep their phase. The largest gain was 0.00 J/m², or 0% of their mean surface energy. The records give the forms so found, but a film with no such start may have missed as much. One-shot gaps are wider than self-consistent ones by 10% in TiO2, 32% in CeO2, and within 5% of them in our other compounds that had both."], "members": [{"member": "HfO2", "note": "A film that we count as having left this phase is 0.10 J/m² lower in r²SCAN+rVV10. Any faces with which it leaves its phase are passed over, so its faces needn't be those that it has at other thicknesses. It isn't the lowest form, as in the face's smallest cell a film that we count as having left this phase lies 0.19 J/m² lower in r²SCAN+rVV10.", "r²SCAN+rVV10": 4.21, "one-shot HSE06": 5.48, "HSE06": 5.36}, {"member": "ZrO2", "note": "It isn't the lowest form, as in the face's smallest cell a film that we count as having left this phase lies 0.03 J/m² lower in r²SCAN+rVV10.", "r²SCAN+rVV10": 3.92, "one-shot HSE06": 5.13, "HSE06": 5.01}, {"member": "Hf0.5Zr0.5O2", "note": "A film that we count as having left this phase is 0.06 J/m² lower in r²SCAN+rVV10. It isn't the lowest form, as in the face's smallest cell a film that we count as having left this phase lies 0.13 J/m² lower in r²SCAN+rVV10.", "r²SCAN+rVV10": 4.07, "one-shot HSE06": 5.31, "HSE06": 5.19}], "agreement": {"margin": 0.05, "all methods": {"on_each_member's_sign": {"agree": 3, "disagree": 0}, "on_each_pair's_order": {"agree": 3, "disagree": 0}}, "one-shot HSE06 against r²SCAN+rVV10": {"on_each_member's_sign": {"agree": 3, "disagree": 0}, "on_each_pair's_order": {"agree": 3, "disagree": 0}, "mean_difference": 1.24, "mean_absolute_difference_as_percent_of_the_mean_size": 30.5, "mean_absolute_difference_in_changes_between_members_as_percent_of_their_mean_size": 20.7}, "HSE06 against r²SCAN+rVV10": {"on_each_member's_sign": {"agree": 3, "disagree": 0}, "on_each_pair's_order": {"agree": 3, "disagree": 0}, "mean_difference": 1.12, "mean_absolute_difference_as_percent_of_the_mean_size": 27.5, "mean_absolute_difference_in_changes_between_members_as_percent_of_their_mean_size": 20.7}}}, {"quantity": "the crystal's ionisation energy through the film's faces, as their mean, in eV", "methods_and_checks": ["Single points, in VASP unless another code is named, on r²SCAN+rVV10 structures that the learned potential PET-MAD searched, at 0 K with static nuclei. One-shot HSE06 is HSE06's energy and levels on r²SCAN+rVV10's orbitals, without self-consistency. The crystals' ionisation energies in HSE06, one-shot or self-consistent, against 9 from photoemission on oxides and GaN: 7% off on average (our mark is 10%), and 3 are too large in size; the changes between them are 71% off (mark 50%), and 24 of 27 go the right way. This missed our marks. A search with twice the effort, from another seed, found a lower form, by over 0.02 J/m², in 0 of 40 bare films that keep their phase. The largest gain was 0.00 J/m², or 0% of their mean surface energy. The records give the forms so found, but a film with no such start may have missed as much. One-shot gaps are wider than self-consistent ones by 10% in TiO2, 32% in CeO2, and within 5% of them in our other compounds that had both."], "members": [{"member": "HfO2", "note": "A film that we count as having left this phase is 0.10 J/m² lower in r²SCAN+rVV10. Any faces with which it leaves its phase are passed over, so its faces needn't be those that it has at other thicknesses. It isn't the lowest form, as in the face's smallest cell a film that we count as having left this phase lies 0.19 J/m² lower in r²SCAN+rVV10.", "r²SCAN+rVV10": 8.32, "one-shot HSE06": 9.03, "HSE06": 9.05}, {"member": "ZrO2", "note": "It isn't the lowest form, as in the face's smallest cell a film that we count as having left this phase lies 0.03 J/m² lower in r²SCAN+rVV10.", "r²SCAN+rVV10": 8.11, "one-shot HSE06": 8.84, "HSE06": 8.85}, {"member": "Hf0.5Zr0.5O2", "note": "A film that we count as having left this phase is 0.06 J/m² lower in r²SCAN+rVV10. It isn't the lowest form, as in the face's smallest cell a film that we count as having left this phase lies 0.13 J/m² lower in r²SCAN+rVV10.", "r²SCAN+rVV10": 8.22, "one-shot HSE06": 8.93, "HSE06": 8.94}], "agreement": {"margin": 0.05, "all methods": {"on_each_member's_sign": {"agree": 3, "disagree": 0}, "on_each_pair's_order": {"agree": 3, "disagree": 0}}, "one-shot HSE06 against r²SCAN+rVV10": {"on_each_member's_sign": {"agree": 3, "disagree": 0}, "on_each_pair's_order": {"agree": 3, "disagree": 0}, "mean_difference": 0.717, "mean_absolute_difference_as_percent_of_the_mean_size": 8.7, "mean_absolute_difference_in_changes_between_members_as_percent_of_their_mean_size": 9.5}, "HSE06 against r²SCAN+rVV10": {"on_each_member's_sign": {"agree": 3, "disagree": 0}, "on_each_pair's_order": {"agree": 3, "disagree": 0}, "mean_difference": 0.73, "mean_absolute_difference_as_percent_of_the_mean_size": 8.9, "mean_absolute_difference_in_changes_between_members_as_percent_of_their_mean_size": 9.5}}}, {"quantity": "the mean surface stress, in N/m", "methods_and_checks": ["Single points, in VASP unless another code is named, on r²SCAN+rVV10 structures that the learned potential PET-MAD searched, at 0 K with static nuclei. One-shot HSE06 is HSE06's energy and levels on r²SCAN+rVV10's orbitals, without self-consistency. It hasn't been checked against measurements. A search with twice the effort, from another seed, found a lower form, by over 0.02 J/m², in 0 of 40 bare films that keep their phase. The largest gain was 0.00 J/m², or 0% of their mean surface energy. The records give the forms so found, but a film with no such start may have missed as much."], "members": [{"member": "HfO2", "note": "A film that we count as having left this phase is 0.10 J/m² lower in r²SCAN+rVV10. Any faces with which it leaves its phase are passed over, so its faces needn't be those that it has at other thicknesses. It isn't the lowest form, as in the face's smallest cell a film that we count as having left this phase lies 0.19 J/m² lower in r²SCAN+rVV10.", "r²SCAN+rVV10": 2.3}, {"member": "ZrO2", "note": "It isn't the lowest form, as in the face's smallest cell a film that we count as having left this phase lies 0.03 J/m² lower in r²SCAN+rVV10.", "r²SCAN+rVV10": 1.96}, {"member": "Hf0.5Zr0.5O2", "note": "A film that we count as having left this phase is 0.06 J/m² lower in r²SCAN+rVV10. It isn't the lowest form, as in the face's smallest cell a film that we count as having left this phase lies 0.13 J/m² lower in r²SCAN+rVV10.", "r²SCAN+rVV10": 2.09}]}]}